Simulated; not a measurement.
{"formula": "Bi6Ti3RuO18", "space_group": "P1", "property": "surface energy and work function", "of": {"face": "(0 0 1)", "terminations": ["2 O, with 2 Bi at 0.32 Å beneath it as cut", "2 O, with TiRu at 0.45 Å beneath it as cut"]}, "method": {"name": "r²SCAN on a slab", "program": "dft", "known_error": "In our r²SCAN tests on four faces of Fe and Ni, work functions were 0.25 to 1.0 eV too low, and Fe's mean surface energy matched measurement; other magnets' are untested."}, "notes": ["The slab was started in the crystal's magnetic order, and no other was tried at the face.", "The surface stress is rough: in our test on one face of a metal, it went from 0.8 to 1.9 N/m with the mesh and the thickness.", "The moments are sizes, for each element's outermost atoms, however deep those lie. Each is within a sphere whose radius is about 0.4 of its atom's shortest bond, so a change in that bond at the face changes the value by that alone.", "The cut breaks 6.9 Bi–O (2.63 to 2.68 Å), 3.5 Ru–O (2.03 Å) and 3.5 Ti–O (2.08 Å) bonds per nm², besides 13.9 Bi–O (2.71 to 2.83 Å) contacts, for the two new faces together.", "The slab's two sides differ, so its energy and stress are their means, and any pair of numbers is in the order of the terminations.", "The slab is bare and stoichiometric. A learned potential (PET-OMat) chose its cut and starting positions, from which r²SCAN relaxed it, with its middle held. A reconstruction may have been missed, and no other thickness was tried.", "The values leave out spin–orbit coupling.", "The remaining notes are on the crystal's structure and ground state.", "Without a U, r²SCAN can turn an insulating oxide or halide with moments into a metal.", "The magnetic orders were compared without spin–orbit coupling, which is strong on Ru, and can change which is lowest.", "r²SCAN can give a metal moments that are too large, or that the real one lacks, and can choose the wrong order."], "caution": "Some of these results are doubtful; see the notes after them.", "structure": {"cell": {"a": 5.343, "b": 5.392, "c": 12.88, "alpha": 89.89, "beta": 101.98, "gamma": 90.22}, "sites": [["Bi", "1a", 0, 0, 0], ["Bi", "1a", 0.0694, 0.4859, 0.2073], ["Bi", "1a", 0.2818, 0.4958, 0.6076], ["Bi", "1a", 0.4685, 0.5082, 0.0013], ["Bi", "1a", 0.6073, 0.9983, 0.2054], ["Bi", "1a", 0.7747, 0.0061, 0.6096], ["Ti", "1a", 0.1963, 0.0403, 0.4223], ["Ti", "1a", 0.3633, 0.0483, 0.7762], ["Ti", "1a", 0.868, 0.5512, 0.7774], ["Ru", "1a", 0.6903, 0.5562, 0.4262], ["O", "1a", 0.0459, 0.0834, 0.2821], ["O", "1a", 0.0603, 0.2828, 0.7279], ["O", "1a", 0.1221, 0.7813, 0.7272], ["O", "1a", 0.2744, 0.2668, 0.1001], ["O", "1a", 0.2884, 0.7663, 0.0989], ["O", "1a", 0.3452, 0.0927, 0.5829], ["O", "1a", 0.3855, 0.044, 0.9131], ["O", "1a", 0.3937, 0.3728, 0.4111], ["O", "1a", 0.4822, 0.8611, 0.4094], ["O", "1a", 0.5563, 0.3621, 0.7569], ["O", "1a", 0.6572, 0.8622, 0.7578], ["O", "1a", 0.6908, 0.5903, 0.583], ["O", "1a", 0.69, 0.5585, 0.2824], ["O", "1a", 0.7729, 0.2703, 0.0999], ["O", "1a", 0.7873, 0.7678, 0.1009], ["O", "1a", 0.9176, 0.2953, 0.463], ["O", "1a", 0.9903, 0.7827, 0.4567], ["O", "1a", 0.9795, 0.5517, 0.9142]], "relaxed_in": "r²SCAN", "starting_structure": "a guess, made by putting other elements into another crystal's structure, and relaxing or resizing it with learned potentials", "slab": {"atoms": 56, "thickness_A": 12.6, "surface_cell": {"a": 5.34, "b": 10.78, "gamma": 90.2}}}, "values": {"mean_surface_energy_J_per_m2": 0.59, "work_function_eV": null, "mean_tensile_surface_stress_averaged_over_directions_N_per_m": 0.5, "outer_atoms_move_out_from_slab_middle_A": [{"O": -0.21}, {"O": {"least": -0.4, "greatest": 0.85}}], "moment_within_spheres_of_topmost_atoms_μB": [{"Ru": 0.74}, {"Ru": 0.74}], "their_moment_within_spheres_in_the_crystal_μB": [{"Ru": 1.01}, {"Ru": 1.01}]}, "ground_state": {"method": "r²SCAN", "program": "dft", "energy_above_hull_meV_per_atom": 6, "magnetic_order": "ferromagnetic", "kind_of_order_is_decided_in_this_method": false}, "notes_on_the_results": {"notes": ["The crystal has next to no gap, but the slab has one of 0.61 eV, and its Fermi level is taken at the middle of that. So its levels are unreliable, and aren't given as values.", "By its gap, even the slab's middle seems to have lost the crystal's carriers. So the surface energy and stress may depend on the slab's thickness, and needn't be a thick crystal's.", "Relaxing doubles the face's cell.", "It moves O atoms by up to 1.9 Å, so the values are of a face that has rearranged, and may no longer end as it was cut.", "The remaining notes are on the crystal's structure and ground state.", "The magnetic order is undecided, since the lowest states are too close to rank with confidence.", "The ground state's Fermi level lies about 1.4 eV below a gap of about 1.0 eV, with 4 holes between them for every 28 atoms."]}, "run_times": {"this_property": ["The learned potential PET-OMat, first guess at the structure, which DFT may not use (28 atoms): 10 s on 4 vCPUs (Intel Xeon).", "The learned potential PET-OMat, screening and relaxations of candidate slabs, 4 runs: from 84 s (at most 96 atoms, 1 face) to 8.3 min (at most 96 atoms, 13 faces) on 16 vCPUs, summing to 17 min.", "r²SCAN relaxation in a fixed cell, 6 runs (56 atoms, spin-polarised, cell with vacuum): from 3.0 min (21 k-points, 9 steps) to 16 min (21 k-points, 15 steps) on 16 vCPUs, summing to 52 min.", "r²SCAN single point, 6 runs (spin-polarised): from 4.1 min (56 atoms, 66 k-points, cell with vacuum) to 11 min (56 atoms, 55 k-points, cell with vacuum) on 16 vCPUs, summing to 45 min.", "r²SCAN single point (56 atoms, 396 k-points, spin-polarised): 10 min on 32 vCPUs (Intel Xeon).", "r²SCAN single point with band energies, 3 runs (56 atoms, bands at 22 k-points, spin-polarised, cell with vacuum): from 7.2 min (66 k-points) to 9.2 min (55 k-points) on 16 vCPUs (Intel Xeon), summing to 25 min.", "Together these used 43 vCPU-hours.", "These runs were for 4 cuts of its faces together."]}}